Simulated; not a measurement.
{"formula": "Li2FeW2O8", "space_group": "P-1", "property": "effective masses", "method": {"name": "r²SCAN+U without spin–orbit coupling or phonons, as the bare bands' conductivity masses, averaged over each edge's carriers at 300 K", "program": "The DFT code and BoltzTraP2 26.3.1"}, "notes": ["A carrier's mass is the harmonic mean over directions.", "The distance to the next band is the least at one k-point, among the states within 0.1 eV of the edge.", "Spin–orbit coupling on its heavy atoms can change the masses markedly.", "The moments are held in their order, which a real crystal may have lost at 300 K. Another order, even of nearly the same energy, can halve or double a heavy mass.", "Values are capped at 50 mₑ. A heavier mass is only rough, and the interpolation's noise can make it far too light.", "These masses can depend strongly on the U, and with the same U two codes differed by a quarter in one of our tests. Real carriers in such a crystal may hop as small polarons, which are left out.", "The remaining notes are on the crystal's structure and ground state.", "In our tests on oxides, the gap in r²SCAN with a U missed measured ones by 0.5 eV on average, and was about as often too wide as too narrow.", "r²SCAN+U can choose the wrong magnetic order, or give one to a crystal that really has none."], "caution": "Some of these results are doubtful; see the notes after them.", "values": {"electron_mass_mₑ": 7.1, "electron_masses_by_direction_mₑ": {"at 2° from c": 4.1, "at 21° from b": 6.7, "at 5° from the normal to the bc plane": 34}, "electron_density_of_states_mass_mₑ": 6.8, "effective_density_of_conduction_states_at_300_K_per_cm3": 4.5e+20, "distance_to_the_next_conduction_band_of_its_spin_eV": 0.06, "hole_mass_mₑ": "over 50", "hole_masses_by_direction_mₑ": {"at 11° from [01−1]": 26, "at 14° from [011]": "over 50", "at 5° from the normal to the bc plane": "over 50"}, "hole_density_of_states_mass_mₑ": 24, "effective_density_of_valence_states_at_300_K_per_cm3": 2.9e+21, "distance_to_the_next_valence_band_of_its_spin_eV": 1.1}, "structure": {"cell": {"a": 4.928, "b": 5.664, "c": 5.922, "alpha": 69.49, "beta": 88.11, "gamma": 64.43}, "sites": [["Li", "2i", 0.4558, 0.0716, 0.2551], ["Fe", "1a", 0, 0, 0], ["W", "2i", 0.2298, 0.5344, 0.6641], ["O", "2i", 0.1761, 0.2793, 0.4556], ["O", "2i", 0.2262, 0.2413, 0.9213], ["O", "2i", 0.2666, 0.7477, 0.8058], ["O", "2i", 0.3343, 0.7217, 0.3376]], "relaxed_in": "r²SCAN+U (U = 2.5 eV on Fe and 3 eV on W)", "starting_structure": "a calculated one from the Materials Project"}, "ground_state": {"method": "r²SCAN+U", "program": "dft", "energy_above_hull_meV_per_atom": 0, "magnetic_order": "antiferromagnetic"}, "notes_on_the_results": {"notes": ["Holes: 26.2 mₑ at 11° from [01−1], 61 at 14° from [011] and 250 at 5° from the normal to the bc plane, with a harmonic mean of 51. Their density-of-states mass, with all bands and valleys, is 23.6 mₑ. At the edge's own wavevector, the next band of its spin lies 1.43 eV lower. Among the states within 0.1 eV of the edge, that vertical distance falls to about 1.10 eV.", "The magnetic cell is twice as large as the crystal's primitive cell. That folds the bands, so the next band can be the same one, brought from another wavevector."], "on_the_method": {"known_error": "We have no test on magnets or on bands as narrow as its electrons' and holes', whose masses depend strongly on the functional and the U, and whose real carriers often hop as small polarons."}}, "run_times": {"this_property": ["r²SCAN+U single point with band energies, 5 runs (26 atoms, 168 k-points, spin-polarised): from 29 s (bands at 114 k-points) to 73 s (bands at 320 k-points) on 16 vCPUs, summing to 3.9 min.", "BoltzTraP2, band interpolation and Boltzmann transport (26 atoms, 12 bands, 379 irreducible k-points): 7 s on 4 vCPUs (AMD EPYC).", "Together these used 63 vCPU-minutes."]}}